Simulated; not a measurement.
{"series": "on several surfaces: first Sn(iPr)(NMe₂)₃ binds at X–H and loses NMe₂ as HNMe₂; and in this step H₂O replaces the grafted group's NMe₂ with OH, releasing HNMe₂", "what_changes": "the surface", "about": "These values are gathered from the members' own records, and the series may have further members that aren't given here. A pair of members is compared in the methods that have both. The methods disagree on it if two put it in opposite orders, each by more than any stated margin, and it's otherwise too close to tell if one is within that margin. Signs are counted likewise. A percentage is null where the mean size is within the margin. Agreement between methods doesn't show that they're right.", "quantities": [{"quantity": "the barrier from the lowest earlier minimum on the surface to the saddle, in eV", "methods_and_checks": ["Plane-wave PAW DFT on slabs in the DFT code, with no zero-point terms. A learned potential proposed the structures, r²SCAN+rVV10 converged them, and any other method is a single point on those. This sort of step missed our check against measurements. Against 4 measured apparent activation energies, of silanes with silica's OH and of water with Al–CH₃, with zero-point terms added, r²SCAN+rVV10 was off by 0.27 eV on average (31% of their mean size), and too low in 2. On the same structures the error was 0.26 eV (30%) in HSE06-D3(BJ), 0.28 eV (33%) in rev-vdW-DF2, 0.48 eV (56%) in RPBE. Of 5 differences over 0.3 eV between those cases, r²SCAN+rVV10 had the right sign in 3, and was off by 0.45 eV (55%) on average. One reference was measured in supercritical CO₂, and one is our slope through two measured rates. No barrier of a metal precursor, or on a nitride, was checked. As a rough test of energies, one molecule's ligand exchanges in r²SCAN+rVV10 released this share of a whole cycle's measured heat, which includes the film's condensation: 72% for Al₂O₃. RPBE has no dispersion term, so can put a state that dispersion binds, as it does a large adsorbed molecule, far too high. The methods' agreement is therefore also counted without it."], "members": [{"member": "amorphous InGaZnO₄ with 6.9 OH per nm²", "note": "It lies at whichever site of one amorphous patch its own search chose, so a difference from another member can be that of their sites.", "r²SCAN+rVV10": 0.71, "HSE06-D3(BJ)": 0.86, "rev-vdW-DF2": 0.68, "RPBE": 0.71}, {"member": "hydroxylated bixbyite In₂O₃(111), with 3.4 bridging OH per nm²", "note": "No saddle was found, and the barrier is unknown."}, {"member": "hydroxylated rutile SnO₂(110), with 4.7 terminal OH and 4.7 bridging OH per nm²", "note": "Its own record lists a doubt.", "r²SCAN+rVV10": 0.38, "HSE06-D3(BJ)": 0.52, "rev-vdW-DF2": 0.39, "RPBE": 0.59}, {"member": "hydroxylated wurtzite ZnO(0001), with 5.6 bridging OH per nm²", "note": "Its own record lists a doubt. It counts from the gas bound at another site.", "r²SCAN+rVV10": 1.13, "HSE06-D3(BJ)": 1.22, "rev-vdW-DF2": 1.01, "RPBE": 0.66, "ωB97M-V": 1.12}, {"member": "hydroxylated β-Ga₂O₃(010), with 5.8 terminal OH and 5.8 bridging OH per nm²", "note": "Its own record lists a doubt. It counts from a metastable form of the surface, which other members may not. It counts from the gas bound at another site. Its largest rise ends at a product far above its lowest.", "r²SCAN+rVV10": 0.8, "HSE06-D3(BJ)": 0.75, "rev-vdW-DF2": 0.54, "RPBE": 0.07, "ωB97M-V": 0.98}], "agreement": {"margin": 0.03, "all methods but RPBE": {"on_each_member's_sign": {"agree": 4, "disagree": 0}, "on_each_pair's_order": {"agree": 5, "disagree": 1}}, "all methods": {"on_each_member's_sign": {"agree": 4, "disagree": 0}, "on_each_pair's_order": {"agree": 3, "disagree": 3}}, "HSE06-D3(BJ) against r²SCAN+rVV10": {"on_each_member's_sign": {"agree": 4, "disagree": 0}, "on_each_pair's_order": {"agree": 5, "disagree": 1}, "mean_difference": 0.0825, "mean_absolute_difference_as_percent_of_the_mean_size": 14.2, "mean_absolute_difference_in_changes_between_members_as_percent_of_their_mean_size": 27.8}, "rev-vdW-DF2 against r²SCAN+rVV10": {"on_each_member's_sign": {"agree": 4, "disagree": 0}, "on_each_pair's_order": {"agree": 5, "disagree": 1}, "mean_difference": -0.1, "mean_absolute_difference_as_percent_of_the_mean_size": 13.9, "mean_absolute_difference_in_changes_between_members_as_percent_of_their_mean_size": 38.5}, "ωB97M-V against r²SCAN+rVV10": {"on_each_member's_sign": {"agree": 2, "disagree": 0}, "on_each_pair's_order": {"agree": 1, "disagree": 0}, "mean_difference": 0.085, "mean_absolute_difference_as_percent_of_the_mean_size": 9.8, "mean_absolute_difference_in_changes_between_members_as_percent_of_their_mean_size": 57.6}, "RPBE against r²SCAN+rVV10": {"on_each_member's_sign": {"agree": 4, "disagree": 0}, "on_each_pair's_order": {"agree": 3, "disagree": 3}, "mean_difference": -0.247, "mean_absolute_difference_as_percent_of_the_mean_size": 46.7, "mean_absolute_difference_in_changes_between_members_as_percent_of_their_mean_size": 140.6}}}, {"quantity": "the largest rise on the whole way from the reactants to the products, any desorption included, in eV", "methods_and_checks": ["Plane-wave PAW DFT on slabs in the DFT code, with no zero-point terms. A learned potential proposed the structures, r²SCAN+rVV10 converged them, and any other method is a single point on those. This sort of step missed our check against measurements. Against 4 measured apparent activation energies, of silanes with silica's OH and of water with Al–CH₃, with zero-point terms added, r²SCAN+rVV10 was off by 0.27 eV on average (31% of their mean size), and too low in 2. On the same structures the error was 0.26 eV (30%) in HSE06-D3(BJ), 0.28 eV (33%) in rev-vdW-DF2, 0.48 eV (56%) in RPBE. Of 5 differences over 0.3 eV between those cases, r²SCAN+rVV10 had the right sign in 3, and was off by 0.45 eV (55%) on average. One reference was measured in supercritical CO₂, and one is our slope through two measured rates. No barrier of a metal precursor, or on a nitride, was checked. As a rough test of energies, one molecule's ligand exchanges in r²SCAN+rVV10 released this share of a whole cycle's measured heat, which includes the film's condensation: 72% for Al₂O₃. RPBE has no dispersion term, so can put a state that dispersion binds, as it does a large adsorbed molecule, far too high. The methods' agreement is therefore also counted without it."], "members": [{"member": "amorphous InGaZnO₄ with 6.9 OH per nm²", "note": "It lies at whichever site of one amorphous patch its own search chose, so a difference from another member can be that of their sites.", "r²SCAN+rVV10": 0.71, "HSE06-D3(BJ)": 0.86, "rev-vdW-DF2": 0.68, "RPBE": 0.71}, {"member": "hydroxylated bixbyite In₂O₃(111), with 3.4 bridging OH per nm²", "note": "No saddle was found, and the barrier is unknown."}, {"member": "hydroxylated rutile SnO₂(110), with 4.7 terminal OH and 4.7 bridging OH per nm²", "note": "Its own record lists a doubt.", "r²SCAN+rVV10": 0.77, "HSE06-D3(BJ)": 0.63, "rev-vdW-DF2": 0.63, "RPBE": 0.59}, {"member": "hydroxylated wurtzite ZnO(0001), with 5.6 bridging OH per nm²", "note": "Its own record lists a doubt. It counts from the gas bound at another site.", "r²SCAN+rVV10": 1.13, "HSE06-D3(BJ)": 1.22, "rev-vdW-DF2": 1.01, "RPBE": 0.66, "ωB97M-V": 1.12}, {"member": "hydroxylated β-Ga₂O₃(010), with 5.8 terminal OH and 5.8 bridging OH per nm²", "note": "Other bonds changed too, so its value isn't this step's."}], "agreement": {"margin": 0.03, "all methods but RPBE": {"on_each_member's_sign": {"agree": 3, "disagree": 0}, "on_each_pair's_order": {"agree": 2, "disagree": 1}}, "all methods": {"on_each_member's_sign": {"agree": 3, "disagree": 0}, "on_each_pair's_order": {"agree": 1, "disagree": 2}}, "HSE06-D3(BJ) against r²SCAN+rVV10": {"on_each_member's_sign": {"agree": 3, "disagree": 0}, "on_each_pair's_order": {"agree": 2, "disagree": 1}, "mean_difference": 0.0333, "mean_absolute_difference_as_percent_of_the_mean_size": 14.6, "mean_absolute_difference_in_changes_between_members_as_percent_of_their_mean_size": 69.0}, "rev-vdW-DF2 against r²SCAN+rVV10": {"on_each_member's_sign": {"agree": 3, "disagree": 0}, "on_each_pair's_order": {"agree": 2, "disagree": 1}, "mean_difference": -0.0967, "mean_absolute_difference_as_percent_of_the_mean_size": 11.1, "mean_absolute_difference_in_changes_between_members_as_percent_of_their_mean_size": 26.2}, "RPBE against r²SCAN+rVV10": {"on_each_member's_sign": {"agree": 3, "disagree": 0}, "on_each_pair's_order": {"agree": 1, "disagree": 2}, "mean_difference": -0.217, "mean_absolute_difference_as_percent_of_the_mean_size": 24.9, "mean_absolute_difference_in_changes_between_members_as_percent_of_their_mean_size": 111.9}}}, {"quantity": "the saddle's energy from the gas, in eV", "methods_and_checks": ["Plane-wave PAW DFT on slabs in the DFT code, with no zero-point terms. A learned potential proposed the structures, r²SCAN+rVV10 converged them, and any other method is a single point on those. This sort of step missed our check against measurements. Against 4 measured apparent activation energies, of silanes with silica's OH and of water with Al–CH₃, with zero-point terms added, r²SCAN+rVV10 was off by 0.27 eV on average (31% of their mean size), and too low in 2. On the same structures the error was 0.26 eV (30%) in HSE06-D3(BJ), 0.28 eV (33%) in rev-vdW-DF2, 0.48 eV (56%) in RPBE. Of 5 differences over 0.3 eV between those cases, r²SCAN+rVV10 had the right sign in 3, and was off by 0.45 eV (55%) on average. One reference was measured in supercritical CO₂, and one is our slope through two measured rates. No barrier of a metal precursor, or on a nitride, was checked. As a rough test of energies, one molecule's ligand exchanges in r²SCAN+rVV10 released this share of a whole cycle's measured heat, which includes the film's condensation: 72% for Al₂O₃. RPBE has no dispersion term, so can put a state that dispersion binds, as it does a large adsorbed molecule, far too high. The methods' agreement is therefore also counted without it."], "members": [{"member": "amorphous InGaZnO₄ with 6.9 OH per nm²", "note": "It lies at whichever site of one amorphous patch its own search chose, so a difference from another member can be that of their sites.", "r²SCAN+rVV10": -0.17, "HSE06-D3(BJ)": 0.0, "rev-vdW-DF2": -0.13, "RPBE": 0.3}, {"member": "hydroxylated bixbyite In₂O₃(111), with 3.4 bridging OH per nm²", "note": "No saddle was found, and the barrier is unknown."}, {"member": "hydroxylated rutile SnO₂(110), with 4.7 terminal OH and 4.7 bridging OH per nm²", "note": "Its own record lists a doubt.", "r²SCAN+rVV10": -0.32, "HSE06-D3(BJ)": -0.13, "rev-vdW-DF2": -0.26, "RPBE": 0.33}, {"member": "hydroxylated wurtzite ZnO(0001), with 5.6 bridging OH per nm²", "note": "Its own record lists a doubt.", "r²SCAN+rVV10": -0.06, "HSE06-D3(BJ)": 0.05, "rev-vdW-DF2": -0.04, "RPBE": 0.12, "ωB97M-V": 0.07}, {"member": "hydroxylated β-Ga₂O₃(010), with 5.8 terminal OH and 5.8 bridging OH per nm²", "note": "Its own record lists a doubt. It counts from a metastable form of the surface, which other members may not. Its largest rise ends at a product far above its lowest.", "r²SCAN+rVV10": -0.3, "HSE06-D3(BJ)": -0.19, "rev-vdW-DF2": -0.37, "RPBE": -0.12, "ωB97M-V": -0.03}], "agreement": {"margin": 0.03, "all methods but RPBE": {"on_each_member's_sign": {"agree": 1, "disagree": 1, "too_close_to_tell": 2}, "on_each_pair's_order": {"agree": 5, "disagree": 0, "too_close_to_tell": 1}}, "all methods": {"on_each_member's_sign": {"agree": 0, "disagree": 3, "too_close_to_tell": 1}, "on_each_pair's_order": {"agree": 2, "disagree": 2, "too_close_to_tell": 2}}, "HSE06-D3(BJ) against r²SCAN+rVV10": {"on_each_member's_sign": {"agree": 2, "disagree": 1, "too_close_to_tell": 1}, "on_each_pair's_order": {"agree": 5, "disagree": 0, "too_close_to_tell": 1}, "mean_difference": 0.145, "mean_absolute_difference_as_percent_of_the_mean_size": 68.2, "mean_absolute_difference_in_changes_between_members_as_percent_of_their_mean_size": 33.0}, "rev-vdW-DF2 against r²SCAN+rVV10": {"on_each_member's_sign": {"agree": 4, "disagree": 0}, "on_each_pair's_order": {"agree": 5, "disagree": 0, "too_close_to_tell": 1}, "mean_difference": 0.0125, "mean_absolute_difference_as_percent_of_the_mean_size": 22.4, "mean_absolute_difference_in_changes_between_members_as_percent_of_their_mean_size": 45.1}, "ωB97M-V against r²SCAN+rVV10": {"on_each_member's_sign": {"agree": 0, "disagree": 1, "too_close_to_tell": 1}, "on_each_pair's_order": {"agree": 1, "disagree": 0}, "mean_difference": 0.2, "mean_absolute_difference_as_percent_of_the_mean_size": 111.1, "mean_absolute_difference_in_changes_between_members_as_percent_of_their_mean_size": 58.3}, "RPBE against r²SCAN+rVV10": {"on_each_member's_sign": {"agree": 1, "disagree": 3}, "on_each_pair's_order": {"agree": 2, "disagree": 2, "too_close_to_tell": 2}, "mean_difference": 0.37, "mean_absolute_difference_as_percent_of_the_mean_size": 174.1, "mean_absolute_difference_in_changes_between_members_as_percent_of_their_mean_size": 186.8}}}, {"quantity": "the adsorption energy, in eV", "methods_and_checks": ["Plane-wave PAW DFT on slabs in the DFT code, with no zero-point terms. A learned potential proposed the structures, r²SCAN+rVV10 converged them, and any other method is a single point on those. This sort of step missed our check against measurements. Against 4 measured apparent activation energies, of silanes with silica's OH and of water with Al–CH₃, with zero-point terms added, r²SCAN+rVV10 was off by 0.27 eV on average (31% of their mean size), and too low in 2. On the same structures the error was 0.26 eV (30%) in HSE06-D3(BJ), 0.28 eV (33%) in rev-vdW-DF2, 0.48 eV (56%) in RPBE. Of 5 differences over 0.3 eV between those cases, r²SCAN+rVV10 had the right sign in 3, and was off by 0.45 eV (55%) on average. One reference was measured in supercritical CO₂, and one is our slope through two measured rates. No barrier of a metal precursor, or on a nitride, was checked. As a rough test of energies, one molecule's ligand exchanges in r²SCAN+rVV10 released this share of a whole cycle's measured heat, which includes the film's condensation: 72% for Al₂O₃. RPBE has no dispersion term, so can put a state that dispersion binds, as it does a large adsorbed molecule, far too high. The methods' agreement is therefore also counted without it."], "members": [{"member": "amorphous InGaZnO₄ with 6.9 OH per nm²", "note": "It lies at whichever site of one amorphous patch its own search chose, so a difference from another member can be that of their sites.", "r²SCAN+rVV10": -0.87, "HSE06-D3(BJ)": -0.86, "rev-vdW-DF2": -0.8, "RPBE": -0.42}, {"member": "hydroxylated bixbyite In₂O₃(111), with 3.4 bridging OH per nm²", "r²SCAN+rVV10": -0.8, "HSE06-D3(BJ)": -0.71, "rev-vdW-DF2": -0.63, "RPBE": -0.13, "ωB97M-V": -0.73}, {"member": "hydroxylated rutile SnO₂(110), with 4.7 terminal OH and 4.7 bridging OH per nm²", "note": "Its own record lists a doubt.", "r²SCAN+rVV10": -0.7, "HSE06-D3(BJ)": -0.65, "rev-vdW-DF2": -0.66, "RPBE": -0.26}, {"member": "hydroxylated wurtzite ZnO(0001), with 5.6 bridging OH per nm²", "note": "Its own record lists a doubt. In its adsorbed state a bond of the surface's own has already changed.", "r²SCAN+rVV10": -1.19, "HSE06-D3(BJ)": -1.17, "rev-vdW-DF2": -1.05, "RPBE": -0.54, "ωB97M-V": -1.05}, {"member": "hydroxylated β-Ga₂O₃(010), with 5.8 terminal OH and 5.8 bridging OH per nm²", "note": "Its own record lists a doubt. It counts from a metastable form of the surface, which other members may not. Its largest rise ends at a product far above its lowest.", "r²SCAN+rVV10": -1.1, "HSE06-D3(BJ)": -0.94, "rev-vdW-DF2": -0.91, "RPBE": -0.19, "ωB97M-V": -1.01}], "agreement": {"margin": 0.03, "all methods but RPBE": {"on_each_member's_sign": {"agree": 5, "disagree": 0}, "on_each_pair's_order": {"agree": 9, "disagree": 0, "too_close_to_tell": 1}}, "all methods": {"on_each_member's_sign": {"agree": 5, "disagree": 0}, "on_each_pair's_order": {"agree": 7, "disagree": 3}}, "HSE06-D3(BJ) against r²SCAN+rVV10": {"on_each_member's_sign": {"agree": 5, "disagree": 0}, "on_each_pair's_order": {"agree": 10, "disagree": 0}, "mean_difference": 0.066, "mean_absolute_difference_as_percent_of_the_mean_size": 7.1, "mean_absolute_difference_in_changes_between_members_as_percent_of_their_mean_size": 28.9}, "rev-vdW-DF2 against r²SCAN+rVV10": {"on_each_member's_sign": {"agree": 5, "disagree": 0}, "on_each_pair's_order": {"agree": 9, "disagree": 0, "too_close_to_tell": 1}, "mean_difference": 0.122, "mean_absolute_difference_as_percent_of_the_mean_size": 13.1, "mean_absolute_difference_in_changes_between_members_as_percent_of_their_mean_size": 31.3}, "ωB97M-V against r²SCAN+rVV10": {"on_each_member's_sign": {"agree": 3, "disagree": 0}, "on_each_pair's_order": {"agree": 3, "disagree": 0}, "mean_difference": 0.1, "mean_absolute_difference_as_percent_of_the_mean_size": 9.7, "mean_absolute_difference_in_changes_between_members_as_percent_of_their_mean_size": 17.9}, "RPBE against r²SCAN+rVV10": {"on_each_member's_sign": {"agree": 5, "disagree": 0}, "on_each_pair's_order": {"agree": 7, "disagree": 3}, "mean_difference": 0.624, "mean_absolute_difference_as_percent_of_the_mean_size": 67.0, "mean_absolute_difference_in_changes_between_members_as_percent_of_their_mean_size": 90.6}}}, {"quantity": "the reaction energy, in eV", "methods_and_checks": ["Plane-wave PAW DFT on slabs in the DFT code, with no zero-point terms. A learned potential proposed the structures, r²SCAN+rVV10 converged them, and any other method is a single point on those. This sort of step missed our check against measurements. Against 4 measured apparent activation energies, of silanes with silica's OH and of water with Al–CH₃, with zero-point terms added, r²SCAN+rVV10 was off by 0.27 eV on average (31% of their mean size), and too low in 2. On the same structures the error was 0.26 eV (30%) in HSE06-D3(BJ), 0.28 eV (33%) in rev-vdW-DF2, 0.48 eV (56%) in RPBE. Of 5 differences over 0.3 eV between those cases, r²SCAN+rVV10 had the right sign in 3, and was off by 0.45 eV (55%) on average. One reference was measured in supercritical CO₂, and one is our slope through two measured rates. No barrier of a metal precursor, or on a nitride, was checked. As a rough test of energies, one molecule's ligand exchanges in r²SCAN+rVV10 released this share of a whole cycle's measured heat, which includes the film's condensation: 72% for Al₂O₃. RPBE has no dispersion term, so can put a state that dispersion binds, as it does a large adsorbed molecule, far too high. The methods' agreement is therefore also counted without it."], "members": [{"member": "amorphous InGaZnO₄ with 6.9 OH per nm²", "note": "It lies at whichever site of one amorphous patch its own search chose, so a difference from another member can be that of their sites.", "HSE06-D3(BJ)": -0.35, "rev-vdW-DF2": -0.4, "RPBE": -0.68}, {"member": "hydroxylated bixbyite In₂O₃(111), with 3.4 bridging OH per nm²", "r²SCAN+rVV10": -0.17, "HSE06-D3(BJ)": -0.1, "rev-vdW-DF2": -0.17, "RPBE": -0.82, "ωB97M-V": -0.07}, {"member": "hydroxylated rutile SnO₂(110), with 4.7 terminal OH and 4.7 bridging OH per nm²", "note": "Its own record lists a doubt. In RPBE another of its products lies lower.", "HSE06-D3(BJ)": -0.33, "rev-vdW-DF2": -0.32, "RPBE": -0.65}, {"member": "hydroxylated wurtzite ZnO(0001), with 5.6 bridging OH per nm²", "note": "Its own record lists a doubt.", "r²SCAN+rVV10": -0.89, "HSE06-D3(BJ)": -0.94, "rev-vdW-DF2": -1.08, "RPBE": -1.99, "ωB97M-V": -0.83}, {"member": "hydroxylated β-Ga₂O₃(010), with 5.8 terminal OH and 5.8 bridging OH per nm²", "note": "Its own record lists a doubt. It counts from a metastable form of the surface, which other members may not. Its largest rise ends at a product far above its lowest.", "r²SCAN+rVV10": -1.22, "HSE06-D3(BJ)": -1.1, "rev-vdW-DF2": -1.11, "RPBE": -1.44, "ωB97M-V": -1.09}]}]}